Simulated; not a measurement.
{"formula": "SrIrAgGe", "space_group": "P4/nmm", "property": "plasma frequency and Fermi velocity", "method": {"name": "r²SCAN", "program": "The DFT code and BoltzTraP2 26.3.1", "known_error": "In our tests on 28 metals, its plasma frequencies missed the measured ones by 13% in the median and were mostly too high, most of all in the magnets Fe and FeSn, at 1.7 and 2.6 times the measured."}, "notes": ["BoltzTraP2 interpolated the bands from 276 irreducible k-points. The sums over the Fermi surface are at 300 K, without spin–orbit coupling. The plasma frequency is Drude's, unscreened. All electrons are taken to have one mean free path λ, which isn't calculated. Correlations that make electrons heavier are left out."], "structure": {"origin_choice": 2, "cell": {"a": 4.109, "c": 10.858}, "sites": [["Sr", "2c", 0.25, 0.25, 0.2535], ["Ir", "2a", 0.75, 0.25, 0], ["Ag", "2b", 0.75, 0.25, 0.5], ["Ge", "2c", 0.25, 0.25, 0.8762]], "relaxed_in": "r²SCAN", "starting_structure": "a calculated one from the Alexandria database"}, "values": {"plasma_frequency_eV": 4.19, "rms_fermi_velocity_1e5_m_per_s": 5.9, "resistivity_times_mean_free_path_1e-16_ohm_m2": 19.1, "lowest_plasma_frequency_eV": 3.03, "highest_plasma_frequency_eV": 4.67, "resistivity_times_mean_free_path_along_best_axis_1e-16_ohm_m2": 16.6, "resistivity_times_mean_free_path_along_worst_axis_1e-16_ohm_m2": 27.1}, "ground_state": {"method": "r²SCAN", "program": "dft", "energy_above_hull_meV_per_atom": 87, "magnetic_order": "none"}, "notes_on_the_results": {"notes": ["The plasma frequency is 4.67 eV in the ab plane and 3.03 along c, with a root mean square of 4.19. On their own k-mesh, these sums have 0.44 states per eV and atom at the Fermi level.", "The resistivity times λ is 16.6 × 10⁻¹⁶ Ω m² in the ab plane and 27.1 along c, with a harmonic mean of 19.1."]}, "run_times": {"this_property": ["r²SCAN single point with band energies, 2 runs (8 atoms, 256 k-points): 15 s (bands at 50 k-points) and 16 s (bands at 126 k-points) on 4 vCPUs (AMD EPYC).", "r²SCAN single point with band energies, 3 runs (8 atoms, 256 k-points): from 9 s (bands at 276 k-points) to 13 s (bands at 320 k-points) on 16 vCPUs, summing to 34 s.", "BoltzTraP2, band interpolation and Boltzmann transport, 3 runs (8 atoms, 7 bands): from 6 s (50 irreducible k-points) to 8 s (276 irreducible k-points) on 4 vCPUs (AMD EPYC), summing to 22 s.", "Together these used 13 vCPU-minutes."]}}